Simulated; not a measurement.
{"formula": "Na2LiCrCl6", "space_group": "R3", "property": "band gap", "method": {"name": "HSE06, without phonons or spin–orbit coupling", "program": "dft", "known_error": "In our tests on 44 magnetic insulators of 3d metals, HSE06 missed the measured gap, mostly an edge of absorption, by 0.7 eV on average, and was usually too wide."}, "notes": ["The least direct gap is taken within one spin.", "Excitations within a partly filled d shell can absorb light far below this gap.", "Coordinates of k are in the reciprocal axes of the conventional cell.", "The remaining notes are on the crystal's structure and ground state.", "r²SCAN+U can choose the wrong magnetic order, or give one to a crystal that really has none."], "caution": "The crystal's structure or ground state is in some doubt; see the notes after the results.", "structure": {"cell": {"a": 6.636, "c": 17.102}, "sites": [["Na", "3a", 0, 0, 0], ["Na", "3a", 0, 0, 0.4896], ["Li", "3a", 0, 0, 0.2123], ["Cr", "3a", 0, 0, 0.6981], ["Cl", "9b", 0.0159, 0.4031, 0.4424], ["Cl", "9b", 0.0688, 0.7108, 0.2818]], "relaxed_in": "r²SCAN+U (U = 1 eV on Cr)", "starting_structure": "a calculated one from the Alexandria database"}, "values": {"band_gap_eV": 4.01, "gap_type": "indirect", "valence_top_at": "Γ", "conduction_bottom_at": "zone-boundary point k = (0, 0.5, 1)", "least_direct_gap_eV": 4.06, "least_direct_gap_at": "zone-boundary point k = (0, 0.5, 1)", "sizes_of_the_largest_moments_within_atomic_spheres_μB": {"Cr": 2.78}}, "ground_state": {"method": "r²SCAN+U", "program": "dft", "energy_above_hull_meV_per_atom": 27, "band_gap_eV": 2.8, "magnetic_order": "ferromagnetic", "kind_of_order_is_decided_in_this_method": false}, "notes_on_the_results": {"notes": ["Both edges belong to the majority spin.", "The remaining notes are on the crystal's structure and ground state.", "The magnetic order is undecided, since the lowest states are too close to rank with confidence.", "The gap depends on the order: in r²SCAN+U and on the same k-points, another state, with opposed spins and no net moment, has a gap that is 0.09 eV wider."]}, "run_times": {"this_property": ["HSE06 single point with band energies (10 atoms, 50 k-points, bands at 2 k-points, spin-polarised): 41 s on 16 vCPUs (Intel Xeon)."]}}